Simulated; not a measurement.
{"formula": "FeCo6Si3", "space_group": "P2_1/m", "property": "plasma frequency and Fermi velocity", "method": {"name": "r²SCAN", "program": "The DFT code and BoltzTraP2 26.3.1", "known_error": "In our tests on 28 metals, its plasma frequencies missed the measured ones by 13% in the median and were mostly too high, most of all in the magnets Fe and FeSn, at 1.7 and 2.6 times the measured."}, "notes": ["BoltzTraP2 interpolated the bands from 5270 irreducible k-points. The sums over the Fermi surface are at 300 K, without spin–orbit coupling. The plasma frequency is Drude's, unscreened. All electrons are taken to have one mean free path λ, which isn't calculated. Correlations that make electrons heavier are left out.", "These are the figures of the magnetic order that is given, and can change much with that order.", "The remaining notes are on the crystal's structure and ground state.", "r²SCAN puts the magnetic metals Cr, Fe and Co too low in energy beside many of their compounds, so one that has been made can seem unstable, most of all where that element is among its competing phases.", "r²SCAN can give a metal moments that are too large, or that the real one lacks, and can choose the wrong order."], "values": {"plasma_frequency_eV": 3.87, "rms_fermi_velocity_1e5_m_per_s": 5.34, "resistivity_times_mean_free_path_1e-16_ohm_m2": 20.2, "lowest_plasma_frequency_eV": 3.29, "highest_plasma_frequency_eV": 4.36, "resistivity_times_mean_free_path_along_best_axis_1e-16_ohm_m2": 16.0, "resistivity_times_mean_free_path_along_worst_axis_1e-16_ohm_m2": 25.6, "spin_polarisation_of_current_percent": 99}, "structure": {"cell": {"a": 6.825, "b": 3.912, "c": 8.323, "beta": 105.88}, "sites": [["Fe", "2e", 0.0523, 0.25, 0.3958], ["Co", "2e", 0.1611, 0.25, 0.7043], ["Co", "2e", 0.3628, 0.25, 0.3024], ["Co", "2e", 0.5425, 0.25, 0.9034], ["Co", "2e", 0.7422, 0.25, 0.4933], ["Co", "2e", 0.8496, 0.25, 0.7952], ["Co", "2e", 0.9413, 0.25, 0.0964], ["Si", "2e", 0.2436, 0.25, 0.0077], ["Si", "2e", 0.4549, 0.25, 0.6039], ["Si", "2e", 0.6514, 0.25, 0.1975]], "relaxed_in": "r²SCAN", "starting_structure": "a calculated one from the Alexandria database"}, "ground_state": {"method": "r²SCAN", "program": "dft", "energy_above_hull_meV_per_atom": 75, "magnetic_order": "ferromagnetic"}, "notes_on_the_results": {"notes": ["The plasma frequency is 4.36 eV along b, 3.87 at 14° from [101] and 3.29 at 3° from [10−1], with a root mean square of 3.87.", "The resistivity times λ is 16.0 × 10⁻¹⁶ Ω m² along b, 21.5 at 16° from [101] and 25.6 at 4° from [10−1], with a harmonic mean of 20.2.", "The mean plasma frequency is 3.86 eV for the majority spin and 0.22 eV for the minority spin, which add in squares. In these sums the two spins have 0.17 and 0.04 states per eV and atom, with root-mean-square velocities of 5.97 and 0.68 × 10⁵ m/s. With one relaxation time, the current's spin polarisation is 99%, in favour of the majority spin."]}, "run_times": {"this_property": ["r²SCAN single point with band energies, 42 runs (20 atoms, 420 k-points, spin-polarised): from 73 s (bands at 263 k-points) to 1.9 min (bands at 233 k-points) on 16 vCPUs (AMD EPYC), summing to 63 min.", "BoltzTraP2, band interpolation and Boltzmann transport, 4 runs (20 atoms): from 11 s (19 bands, 95 irreducible k-points) to 27 s (19 bands, 1,872 irreducible k-points) on 4 vCPUs (AMD EPYC), summing to 64 s.", "BoltzTraP2, band interpolation and Boltzmann transport (20 atoms, 19 bands, 5,270 irreducible k-points): 70 s on 32 vCPUs (Intel Xeon).", "Together these used 17 vCPU-hours."]}}